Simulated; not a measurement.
{"formula": "InAsF6", "space_group": "R-3", "property": "point defect", "of": {"defect": "As on In's site"}, "method": {"name": "r²SCAN supercell at one k-point, searched from several starting structures in PBEsol, corrected for its size, and set against HSE06's band edges", "program": "VASP 6.6.1, with our DFT code for the band edges and the permittivity, and pydefect 0.10.1 for the correction"}, "notes": ["Charges from +2 to 0 were calculated, in a supercell of 64 atoms whose images lie 10.0 Å apart. There, at one mean-value k-point, away from Γ, VASP relaxed eight defect structures with PBEsol, and then, with r²SCAN, the best at each charge that the defect held. A relaxation stops, often at its first step in the second functional, once it is predicted to gain under 4 meV more in the first or 8 meV in the second, and that gain is counted. One that runs out of steps may have up to 50 meV left. The size correction (after Kumagai and Oba) uses a static permittivity of 14 to 29 by axis.", "The remaining notes are on the crystal's structure and ground state.", "The gap of a halide in r²SCAN is typically 25 to 35% too narrow, by our tests."], "caution": "Some of these results are doubtful; see the notes after them.", "values": {"stable_charges": null, "transition_levels": null, "formation_energy_with_fermi_level_at_valence_band_top_eV": null, "formation_energy_with_fermi_level_in_mid_gap_eV": null}, "structure": {"cell": {"a": 7.447, "c": 7.561}, "sites": [["In", "3a", 0, 0, 0], ["As", "3b", 0, 0, 0.5], ["F", "18f", 0.0593, 0.2128, 0.6344]], "relaxed_in": "r²SCAN", "starting_structure": "a calculated one from the Materials Project"}, "ground_state": {"method": "r²SCAN", "program": "our DFT code", "energy_above_hull_meV_per_atom": 279, "magnetic_order": "none"}, "notes_on_the_results": {"notes": ["The band edges are HSE06's, by our DFT code, 4.8 eV apart. Aligned by the mean electrostatic potential, HSE06's valence-band top lies 0.35 eV below r²SCAN's, and its conduction-band bottom 0.50 eV above r²SCAN's, whose gap is 3.94 eV with the supercell's settings. Unless it is said below, a deep level stays put while those edges move, so its depth changes by that edge's shift.", "The defect's levels aren't settled, since at a charge of +2 and 0 the whole cell rearranged. Started from the same rearrangement, the perfect supercell gains nothing that matters in PBEsol, so the rearrangement is the defect's own, and reaches too far for this cell.", "These further numbers aren't settled. States at a charge of +2 and 0 aren't counted, since the whole cell rearranged. If they are counted, then by r²SCAN's own states, at +2 and 0, (+2/0) lies 1.76 eV above the valence-band top. The formation energy in mid-gap is then 1.30 eV, under the conditions of growth that favour the defect most."], "on_the_method": {"known_error": "This sort of defect wasn't checked systematically, but donors' levels deeper than 0.1 eV were 0.4 eV from measured ones on average, and anion vacancies' 0.6 eV; formation energies were 0.5 eV off for Schottky and Frenkel pairs, nearly all in halides, and a like calculation of neutral oxygen vacancies was 0.8 eV off."}}, "run_times": {"this_property": ["Our DFT code, r²SCAN single point, 2 runs (8 atoms): 5 s (81 k-points) and 8 s (320 k-points) on 4 vCPUs (AMD EPYC).", "Our DFT code, HSE06 single point with band energies (8 atoms, 54 k-points, bands at 2 k-points): 19 s on 16 vCPUs (AMD EPYC).", "Our DFT code, r²SCAN single point with band energies (8 atoms, 160 k-points, bands at 4 k-points): 5 s on 4 vCPUs (AMD EPYC).", "Our DFT code, r²SCAN DFPT Γ-point phonons, permittivity and Born charges with their ground state (8 atoms, 81 k-points, further k-points of its own for the field's response): 23 s on 16 vCPUs (AMD EPYC).", "pydefect, finite-size charge corrections, 4 runs: 2 to 3 s each on 4 vCPUs (AMD EPYC), summing to 9 s.", "Its runs, timed or not, include those on the perfect crystal, and any on an element, but not those behind its hull of competing phases."]}}